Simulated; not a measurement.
{"formula": "BaSrYCu4O8", "space_group": "Amm2", "property": "band gap", "method": {"name": "HSE06, without phonons or spin–orbit coupling", "program": "dft", "known_error": "In our tests HSE06 left no gap in two magnets that are measured to have one of about 1 eV or more."}, "notes": ["The calculation keeps the crystal's symmetry, so it could miss a gap that needs orbitals or charges to order, or atoms to pair.", "The remaining notes are on the crystal's structure and ground state.", "Without a U, r²SCAN can turn an insulating oxide or halide with moments into a metal.", "r²SCAN can give a metal moments that are too large, or that the real one lacks, and can choose the wrong order."], "caution": "Some of these results are doubtful; see the notes after them.", "structure": {"cell": {"a": 3.801, "b": 3.844, "c": 26.808}, "sites": [["Ba", "2a", 0, 0, 0], ["Sr", "2a", 0, 0, 0.2695], ["Y", "2a", 0, 0, 0.1374], ["Cu", "2b", 0.5, 0, 0.4209], ["Cu", "2b", 0.5, 0, 0.5757], ["Cu", "2b", 0.5, 0, 0.6995], ["Cu", "2b", 0.5, 0, 0.8465], ["O", "2a", 0, 0, 0.5846], ["O", "2a", 0, 0, 0.6915], ["O", "2b", 0.5, 0, 0.0845], ["O", "2b", 0.5, 0, 0.1919], ["O", "2b", 0.5, 0, 0.3506], ["O", "2b", 0.5, 0, 0.489], ["O", "2b", 0.5, 0, 0.7791], ["O", "2b", 0.5, 0, 0.9161]], "relaxed_in": "r²SCAN", "starting_structure": "a calculated one from the Materials Project"}, "values": {"band_gap_eV": 0.0, "sizes_of_the_largest_moments_within_atomic_spheres_μB": {"Cu": 0.7}}, "ground_state": {"method": "r²SCAN", "program": "dft", "energy_above_hull_meV_per_atom": 12, "band_gap_eV": 0.0, "magnetic_order": "antiferromagnetic"}, "notes_on_the_results": {"notes": ["The bands touch, cross or nearly do, so any gap is under 0.05 eV.", "The band edges aren't followed once the gap has closed, so how far the bands overlap or have crossed is unknown.", "HSE06's run for the gap ends with other moments than the ground state's: the net moment per formula unit goes from 0.00 to 1.00 μB and the moment on one Cu goes from 0.02 to 0.52 μB."]}, "run_times": {"this_property": ["HSE06 single point with band energies, 2 runs (30 atoms, 48 k-points, spin-polarised): 4.4 min (bands at 14 k-points) and 5.7 min (bands at 6 k-points) on 32 vCPUs (AMD EPYC).", "PBEsol+U single point, 2 runs (30 atoms, 9 k-points, spin-polarised): 27 to 28 s each on 4 vCPUs (AMD EPYC).", "PBEsol+U search for the lowest filling of the orbitals (30 atoms, 9 k-points, spin-polarised, light settings): 87 s on 4 vCPUs (AMD EPYC).", "HSE06 single point with band energies (30 atoms, 48 k-points, bands at 6 k-points, spin-polarised): 87 min on 32 vCPUs (AMD EPYC).", "Together these used 52 vCPU-hours."]}}